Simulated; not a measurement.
{"formula": "RbCaTmBr6", "space_group": "P-31c", "property": "effective masses", "method": {"name": "r²SCAN+rVV10 without spin–orbit coupling or phonons, as the bare bands' conductivity masses, averaged over each edge's carriers at 300 K", "program": "Our DFT code and BoltzTraP2 26.3.1"}, "notes": ["A carrier's mass is the harmonic mean over directions.", "The distance to the next band is the least at one k-point, among the states within 0.1 eV of the edge.", "Real 4f levels, which are left out, can lie within the gap, and then take the place of a band edge.", "Coordinates of k are in the reciprocal axes of the conventional cell.", "The remaining notes are on the crystal's structure and ground state.", "Tm is calculated as trivalent, with its 4f electrons held in the core, so their moment and levels are left out. Its PAW file is pslibrary's, regenerated with an added f projector that was set by agreement with VASP.", "Tm's empty 4f level may really lie below the conduction band, and narrow the gap.", "The gap in r²SCAN+rVV10 is usually too narrow, unless a real 4f level lies inside it."], "caution": "Some of these results are doubtful; see the notes after them.", "values": {"electron_mass_mₑ": 5.1, "electron_masses_by_direction_mₑ": {"in the ab plane": 4.2, "along c": 8.8}, "electron_density_of_states_mass_mₑ": 8.2, "effective_density_of_conduction_states_at_300_K_per_cm3": 5.9e+20, "conduction_bottom_at": "M", "distance_to_the_next_conduction_band_eV": 0.0, "hole_mass_mₑ": 4.9, "hole_masses_by_direction_mₑ": {"in the ab plane": 11, "along c": 2.3}, "hole_density_of_states_mass_mₑ": 10, "effective_density_of_valence_states_at_300_K_per_cm3": 8.3e+20, "valence_top_at": "near k = (0.33, 0, 0)", "distance_to_the_next_valence_band_eV": 0.0}, "structure": {"cell": {"a": 7.339, "c": 14.204}, "sites": [["Rb", "2b", 0, 0, 0], ["Ca", "2c", "1/3", "2/3", 0.25], ["Tm", "2d", "2/3", "1/3", 0.25], ["Br", "12i", 0.013, 0.3819, 0.6362]], "relaxed_in": "r²SCAN+rVV10", "starting_structure": "a calculated one from the Alexandria database"}, "ground_state": {"method": "r²SCAN+rVV10", "program": "our DFT code", "energy_above_hull_meV_per_atom": 11, "magnetic_order_without_4f_moments": "none"}, "notes_on_the_results": {"on_the_method": {"known_error": "We have no test on bands as narrow as its electrons' and holes', whose masses depend strongly on the functional, and whose real carriers often hop as small polarons."}}, "run_times": {"this_property": ["Our DFT code, r²SCAN+rVV10 single point with band energies, 5 runs (18 atoms, 18 k-points): from 15 s (bands at 17 k-points) to 66 s (bands at 320 k-points) on 16 vCPUs (Intel Xeon), summing to 3.1 min.", "BoltzTraP2, band interpolation and Boltzmann transport (18 atoms, 19 bands, 259 irreducible k-points): 4 s on 4 vCPUs (AMD EPYC).", "Together these used 51 vCPU-minutes."]}}